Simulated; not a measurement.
{"formula": "CaPt3P", "space_group": "P4/nmm", "property": "phonon spectrum", "method": {"name": "harmonic phonons by finite displacements in r²SCAN", "program": "Our DFT code for the forces and phonopy 4.13 for the interpolation, with our own scripts for the force constants and sums", "known_error": "In our tests on crystals that r²SCAN makes metals without moments, the entropy at 298 K was typically 2% from the measured one and at worst 13% too low (13 crystals), the highest optical frequency at Γ, without any longitudinal shift, typically 4% and at worst 14% (14), and the zone's boundary wasn't tested."}, "notes": ["The force constants are from frozen waves at 6 distinct wavevectors, on a superlattice that is at least 10 Å across.", "The electrons are smeared by 0.15 eV, which weakens any anomaly that comes from the Fermi surface.", "The sums over the modes are given whether or not the crystal survives to each temperature, and leave out anharmonicity, thermal expansion and the electrons' part.", "The k-points can move a metal's low modes far: in our tests a denser mesh raised one by half in one metal, and made a large imaginary one real in another.", "An instability that the Fermi surface causes between the calculated wavevectors could be missed, as could a weak one to a uniform strain.", "The Debye temperature is that of a Debye spectrum with the same mean frequency, and can lie far from the usual one, which rests on the sound waves.", "The dispersion's lines are in the reciprocal axes of the conventional cell, and run from Γ up to the wave that doubles the primitive cell. A point with * is interpolated, which is least sure for the lowest branches, and can make a real mode imaginary.", "The values leave out spin–orbit coupling."], "structure": {"origin_choice": 2, "cell": {"a": 5.693, "c": 5.431}, "sites": [["Ca", "2a", 0.75, 0.25, 0], ["Pt", "2c", 0.25, 0.25, 0.1369], ["Pt", "4e", 0, 0, 0.5], ["P", "2c", 0.25, 0.25, 0.7317]], "relaxed_in": "r²SCAN", "starting_structure": "a calculated one from the Materials Cloud three-dimensional crystals database, as copied in the data set Massive Atomic Diversity"}, "values": {"has_imaginary_modes": false, "highest_frequency_cm-1": 472, "optical_frequencies_at_gamma_cm-1": [52, 62, 62, 67, 75, 75, 91, 99, 99, 113, 116, 116, 117, 120, 126, 152, 172, 187, 187, 198, 198, 286, 286, 328, 328, 446, 466], "frequencies_at_zone_boundary_cm-1": {"M": [39, 39, 44, 44, 62, 62, 68, 68, 88, 88, 92, 92, 100, 100, 130, 130, 136, 136, 143, 143, 180, 180, 213, 213, 283, 283, 324, 324, 457, 457], "Z": [42, 42, 49, 49, 49, 67, 67, 68, 88, 93, 102, 102, 103, 111, 117, 123, 123, 135, 143, 190, 190, 192, 200, 200, 290, 290, 329, 329, 440, 472], "X": [45, 45, 49, 49, 62, 62, 64, 64, 83, 83, 91, 91, 112, 112, 118, 118, 137, 137, 144, 144, 194, 194, 196, 196, 297, 297, 305, 305, 458, 458], "A": [47, 47, 56, 56, 65, 65, 75, 75, 89, 89, 98, 98, 108, 108, 122, 122, 126, 126, 163, 163, 182, 182, 206, 206, 279, 279, 328, 328, 450, 450], "R": [49, 49, 53, 53, 58, 58, 73, 73, 95, 95, 99, 99, 99, 99, 114, 114, 129, 129, 170, 170, 194, 194, 195, 195, 293, 293, 304, 304, 454, 454]}, "dispersion_cm-1": {"(ζ, 0, 0)": {"ζ = 0": [0, 0, 0, 52, 62, 62, 67, 75, 75, 91, 99, 99, 113, 116, 116, 117, 120, 126, 152, 172, 187, 187, 198, 198, 286, 286, 328, 328, 446, 466], "ζ = 1/4*": [28, 28, 47, 51, 60, 63, 70, 70, 79, 84, 89, 96, 110, 112, 115, 119, 128, 133, 147, 162, 189, 189, 197, 200, 288, 290, 317, 321, 450, 464], "ζ = 1/2": [45, 45, 49, 49, 62, 62, 64, 64, 83, 83, 91, 91, 112, 112, 118, 118, 137, 137, 144, 144, 194, 194, 196, 196, 297, 297, 305, 305, 458, 458]}, "(ζ, ζ, 0)": {"ζ = 0": [0, 0, 0, 52, 62, 62, 67, 75, 75, 91, 99, 99, 113, 116, 116, 117, 120, 126, 152, 172, 187, 187, 198, 198, 286, 286, 328, 328, 446, 466], "ζ = 1/4*": [38, 41, 48, 49, 57, 64, 70, 72, 85, 86, 88, 92, 100, 105, 123, 126, 127, 134, 146, 155, 183, 191, 199, 206, 284, 301, 303, 325, 452, 463], "ζ = 1/2": [39, 39, 44, 44, 62, 62, 68, 68, 88, 88, 92, 92, 100, 100, 130, 130, 136, 136, 143, 143, 180, 180, 213, 213, 283, 283, 324, 324, 457, 457]}, "(0, 0, ζ)": {"ζ = 0": [0, 0, 0, 52, 62, 62, 67, 75, 75, 91, 99, 99, 113, 116, 116, 117, 120, 126, 152, 172, 187, 187, 198, 198, 286, 286, 328, 328, 446, 466], "ζ = 1/4*": [30, 30, 50, 57, 57, 66, 69, 69, 69, 89, 101, 101, 109, 112, 118, 120, 120, 127, 151, 184, 188, 188, 199, 199, 288, 288, 329, 329, 442, 469], "ζ = 1/2": [42, 42, 49, 49, 49, 67, 67, 68, 88, 93, 102, 102, 103, 111, 117, 123, 123, 135, 143, 190, 190, 192, 200, 200, 290, 290, 329, 329, 440, 472]}}, "density_of_states": {"bin_width_cm-1": 25, "percent_of_modes": [0, 8, 18, 13, 15, 7, 5, 11, 4, 0, 0, 7, 6, 1, 0, 0, 0, 1, 5]}, "mean_frequency_cm-1": 158, "mean_frequency_by_element_cm-1": {"Ca": 164, "Pt": 98, "P": 333}, "debye_temperature_of_the_mean_frequency_K": 303, "widest_gap_cm-1": 111, "branch_groups": [{"branches": 24, "range_cm-1": [0, 213], "kinetic_energy_percent": {"Pt": 73, "Ca": 25}}, {"branches": 4, "range_cm-1": [279, 329], "kinetic_energy_percent": {"P": 90}}, {"branches": 2, "range_cm-1": [440, 472], "kinetic_energy_percent": {"P": 93}}], "zero_point_energy_meV_per_atom": 29.4, "vibrational_free_energy_meV_per_atom": {"50 K": 28, "100 K": 23, "200 K": -1, "298 K": -36, "600 K": -184, "1000 K": -441}, "vibrational_entropy_J_per_K_mol_atoms": {"50 K": 6.2, "100 K": 15.6, "200 K": 29.2, "298 K": 38.2, "600 K": 55.0, "1000 K": 67.6}, "isochoric_heat_capacity_J_per_K_mol_atoms": {"50 K": 10.1, "100 K": 16.9, "200 K": 21.8, "298 K": 23.3, "600 K": 24.5, "1000 K": 24.8}, "isochoric_specific_heat_at_298_K_J_per_g_K": 0.178, "mean_on_site_force_constant_N_per_m": {"Ca": 69, "Pt": 148, "P": 220}, "rms_displacement_along_one_axis_at_298_K_Å": {"Ca": 0.104, "Pt": 0.087, "P": 0.073}, "rms_displacement_along_one_axis_at_0_K_Å": {"Ca": 0.054, "Pt": 0.033, "P": 0.044}, "rms_displacement_by_axis_at_298_K_Å": {"Ca": {"c": 0.13, "perpendicular to c": 0.088}, "Pt": {"c": 0.075, "perpendicular to c": 0.092}, "P": {"c": 0.066, "perpendicular to c": 0.076}}}, "ground_state": {"method": "r²SCAN", "program": "our DFT code", "energy_above_hull_meV_per_atom": 0, "magnetic_order": "none"}, "notes_on_the_results": {"notes": ["The zone's boundary is listed only where a wave doubles the cell. The softest mode there has 99% of its kinetic energy on Pt, and moves the atoms mostly perpendicular to c. Pt moves furthest.", "The remaining notes are on the crystal's structure and ground state.", "An estimate puts this formula's other structure higher. It rests on a stored DFT result in VASP's r²SCAN, shifted by a fit to the scale of our DFT code's r²SCAN. Only the shift depends on a structure that a learned potential relaxed."]}, "run_times": {"this_property": ["Our DFT code, r²SCAN single point (10 atoms, 576 k-points): 24 s on 4 vCPUs (AMD EPYC).", "Our DFT code, r²SCAN single point, 30 runs: from 21 s (10 atoms, 576 k-points) to 76 s (20 atoms, 288 k-points) on 16 vCPUs (AMD EPYC), summing to 24 min.", "phonopy, phonon spectrum and thermal properties from given force constants (10 atoms): 1 s on 4 vCPUs (AMD EPYC).", "phonopy, phonon density of states from given force constants (10 atoms): 1 s on 4 vCPUs (AMD EPYC).", "phonopy, phonon dispersion from given force constants (10 atoms): 1 s on 4 vCPUs (AMD EPYC).", "Together these used 6.6 vCPU-hours."]}}